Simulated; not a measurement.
{"formula": "MoFe14Ge", "space_group": "Cmmm", "property": "Bader charges", "method": {"name": "r²SCAN, with Bader's analysis of the density", "program": "our DFT code", "known_error": "In our tests on over 100 crystals, our DFT code's and VASP's mean charges of an element differed by 0.01 e in the median, and by about 0.3 e at most, in perchlorates, where our DFT code's match a calculation with all the electrons."}, "notes": ["Sites are numbered by element in the order of the structure's list, and are given only where an element's atoms differ by 0.05 e or more.", "A Bader charge is not an oxidation state: in a salt it's usually smaller, and in an alloy it also counts how the atoms share the space.", "Our own script averages the atoms' charges, and gives any maximum of the density on a bond between two like atoms of a non-metal or metalloid to those atoms.", "Electrons between the atoms, as in an electride, count as an atom's unless the density has a maximum there.", "The remaining notes are on the crystal's structure and ground state.", "r²SCAN puts the magnetic metals Cr, Fe and Co too low in energy beside many of their compounds, so one that has been made can seem unstable, most of all where that element is among its competing phases.", "r²SCAN can give a metal moments that are too large, or that the real one lacks, and can choose the wrong order."], "structure": {"cell": {"a": 5.796, "b": 8.159, "c": 8.155}, "sites": [["Mo", "2a", 0, 0, 0], ["Fe", "2c", 0.5, 0, 0.5], ["Fe", "2d", 0, 0, 0.5], ["Fe", "4e", 0.25, 0.25, 0], ["Fe", "4f", 0.25, 0.25, 0.5], ["Fe", "8n", 0, 0.2519, 0.2505], ["Fe", "8o", 0.2485, 0, 0.2576], ["Ge", "2b", 0.5, 0, 0]], "relaxed_in": "r²SCAN", "starting_structure": "a calculated one from the Alexandria database"}, "values": {"mean_charges_e": {"Mo": 0.27, "Fe": 0.01, "Ge": -0.47}, "charges_of_unlike_sites_e": {"Fe1": 0.0, "Fe2": 0.0, "Fe3": -0.03, "Fe4": 0.04, "Fe5": 0.05, "Fe6": 0.0}, "mean_basin_volumes_Å3": {"Mo": 14.4, "Fe": 11.7, "Ge": 14.9}}, "ground_state": {"method": "r²SCAN", "program": "our DFT code", "energy_above_hull_meV_per_atom": 59, "magnetic_order": "ferrimagnetic"}, "run_times": {"this_property": ["Our DFT code, r²SCAN single point with Bader charges (16 atoms, 1,024 k-points, spin-polarised): 3.7 min on 16 vCPUs (Intel Xeon)."]}}